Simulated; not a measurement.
{"formula": "LiEuPS4", "space_group": "I4_1/acd", "property": "relaxed structure and formation energy", "method": {"name": "r²SCAN", "program": "dft", "known_error": "On compounds other than oxides and halides in our tests, it missed measured formation enthalpies by 0.06 eV per atom and volumes by 1.6% on average. Its competing phases and elements may have used any of our builds. Put on one zero, their energies agreed within 0.13 meV per atom in nine of ten, but about one magnetic run in fifty ended in another state."}, "notes": ["A learned potential took the relaxation's first steps, and DFT finished it. No distortion of lower symmetry was looked for, except any that an order of spins or orbitals brings, so the crystal may be unstable against one.", "The hull is built from a list of measured and predicted phases of these elements, in the same method. Most of those were relaxed by a learned potential and then loosely by DFT, which in a few left the potential's cell as it was.", "A label such as Eu1 counts that element's sites, in the structure's order.", "Our list of phases has no other structure of this formula, so none was compared.", "r²SCAN can make the volume of a compound of divalent Eu 5% too small.", "r²SCAN can choose the wrong magnetic order, or give one to a crystal that really has none."], "caution": "Some of these results are doubtful; see the notes after them.", "structure": {"origin_choice": 2, "cell": {"a": 11.451, "c": 19.928}, "sites": [["Li", "16e", 0.2168, 0, 0.25], ["Eu", "8a", 0, 0.25, 0.375], ["Eu", "8b", 0, 0.25, 0.125], ["P", "16e", 0.4658, 0, 0.25], ["S", "32g", 0.0669, 0.0027, 0.3347], ["S", "32g", 0.101, 0.1162, 0.5025]], "relaxed_in": "r²SCAN", "before_relaxation": {"source": "a measured one from the Crystallography Open Database", "space_group": "I4_1/acd", "origin_choice": 2, "cell": {"a": 11.498, "c": 19.882}, "sites": [["Li", "16e", 0.2168, 0, 0.25], ["Eu", "8a", 0, 0.25, 0.375], ["Eu", "8b", 0, 0.25, 0.125], ["P", "16e", 0.4651, 0, 0.25], ["S", "32g", 0.0664, 0.0026, 0.3344], ["S", "32g", 0.1024, 0.1155, 0.5025]]}}, "values": {"formation_energy_eV_per_atom": -1.291, "energy_above_hull_meV_per_atom": 0, "cohesive_energy_eV_per_atom": 4.0, "band_gap_eV": 0.65, "gap_is_direct": true, "least_direct_gap_eV": 0.65, "density_g_per_cm3": 3.23, "volume_Å3_per_atom": 23.33, "magnetic_order": "ferromagnetic", "kind_of_order_is_decided_in_this_method": false, "net_moment_μB_per_formula_unit": 7.0, "dimensions_of_bonding": 3, "is_polar": false, "nearest_neighbours_Å": {"P–S": 2.05, "Li–S": 2.41, "Eu–S": 3.04}, "neighbours": {"Li": "4 S (2 at 2.41 and 2 at 2.42 Å) [LiS₄, with angles of 89, 90, 119 and 122°]", "Eu1": "8 S (4 at 3.04 and 4 at 3.18 Å)", "Eu2": "8 S (4 at 3.10 and 4 at 3.11 Å)", "P": "4 S at 2.05 Å", "S1": "1 P at 2.05 Å, 1 Li at 2.41 Å and 2 Eu at 3.04 and 3.10 Å", "S2": "1 P at 2.05 Å, 1 Li at 2.42 Å and 2 Eu at 3.11 and 3.18 Å"}, "lowest_mixture_of_other_formulas": [{"formula": "Eu3P2S8", "space_group": "R-3c", "share_of_atoms": 0.619, "formation_energy_eV_per_atom": -1.389, "structure_is_by_analogy": true}, {"formula": "Li3PS4", "space_group": "Pmn2_1", "share_of_atoms": 0.381, "formation_energy_eV_per_atom": -1.08, "structure_is_from": "OQMD"}], "energy_above_that_mixture_meV_per_atom": -20}, "measured": ["Measured at an unlisted temperature: a = 11.498 Å and c = 19.882 Å (Zeitschrift für Naturforschung B 60, 705, 2005; COD 7222670). The relaxed volume is 0.6% smaller. In the measured cell, the relaxed fractional coordinates put every atom within 0.02 Å of its measured place.", "Measured: volume 23.47 Å³/atom (diffraction)."], "notes_on_the_results": {"notes": ["The lowest orders that were compared lie within 1 meV per magnetic atom of each other, so in this method the crystal would order only below about 10 K, if at all, unless other pairs of spins couple more strongly.", "Through its 4 S, Li shares edges with 2 P, and corners with 8 Eu. Through its 8 S, each Eu shares edges with 2 Eu and 4 P, and corners with 8 Li and 4 Eu. Through its 4 S, P shares edges with 2 Li and 4 Eu.", "The formation energy is relative to bcc Li, distorted bcc Eu (antiferromagnetic in r²SCAN), black P (measured enthalpies usually start from red P or else from white P, which lies higher) and orthorhombic S₈.", "The relaxed crystal is itself among the listed phases, one from the Materials Project, and the Materials Project or the COD lists a sample in its space group.", "The magnetic order is undecided, since the lowest states are too close to rank with confidence.", "The band gap is direct, at the zone-boundary point k = (0, 0, 1). Both edges of the gap belong to the majority spin. r²SCAN puts europium's filled 4f states too high, so the real gap may be much wider than r²SCAN's. Here k is in the reciprocal axes of the conventional cell."]}, "run_times": {"relaxation_and_ground_state": ["The learned potential PET-OMat, first guess at the structure, which DFT may not use (56 atoms): 9 s on 4 vCPUs (Intel Xeon).", "r²SCAN single point, 24 runs (spin-polarised): from 21 s (56 atoms, 16 k-points, light settings) to 1.7 min (112 atoms, 16 k-points) on 16 vCPUs (AMD EPYC), summing to 16 min.", "r²SCAN relaxation (56 atoms, 16 k-points, spin-polarised, 5 steps): 37 s on 16 vCPUs (AMD EPYC).", "r²SCAN single point with band energies, 2 runs (56 atoms, 32 k-points, spin-polarised): 78 s (bands at 14 k-points) and 1.7 min (bands at 37 k-points) on 16 vCPUs (AMD EPYC).", "Together these used 5.3 vCPU-hours."]}}